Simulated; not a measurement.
{"formula": "LaInS3", "space_group": "Pnma", "property": "point defect", "of": {"defect": "La vacancy"}, "method": {"name": "r²SCAN supercell at one k-point, searched from several starting structures in PBEsol, corrected for its size, and set against HSE06's band edges", "program": "VASP 6.6.1, with our DFT code for the band edges and the permittivity, and pydefect 0.10.1 for the correction"}, "notes": ["Charges from +1 to −3 were calculated, in a supercell of 80 atoms whose images lie 11.4 Å apart. There, at one mean-value k-point, away from Γ, VASP relaxed 42 defect structures with PBEsol, and then, with r²SCAN, the best at each charge that the defect held. A relaxation stops, often at its first step in the second functional, once it is predicted to gain under 4 meV more in the first or 8 meV in the second, and that gain is counted. One that runs out of steps may have up to 50 meV left. The size correction (after Kumagai and Oba) uses a static permittivity of 24 to 25 by axis.", "At a charge of −1 or above, the vacancy's holes can bond the anions around it in many ways. So further starting structures brought those anions together, or moved one towards the empty site. The most promising new structures, if any, were also relaxed in r²SCAN, and count where it finds them clearly lower. A still lower one isn't ruled out. Much of the conduction-band bottom lies on La, whose 4f levels r²SCAN misplaces, so the defect's levels are less sure than usual.", "The remaining notes are on the crystal's structure and ground state.", "The gap in r²SCAN is typically 20 to 30% too narrow, by our tests."], "caution": "Some of these results are doubtful; see the notes after them.", "structure": {"cell": {"a": 8.061, "b": 4.034, "c": 13.656}, "sites": [["La", "4c", 0.0942, 0.25, 0.1692], ["In", "4c", 0.3387, 0.25, 0.9414], ["S", "4c", 0.1824, 0.25, 0.783], ["S", "4c", 0.3491, 0.25, 0.5118], ["S", "4c", 0.4756, 0.25, 0.1151]], "relaxed_in": "r²SCAN", "starting_structure": "a calculated one from the Open Quantum Materials Database"}, "values": {"host_band_gap_eV": 1.79, "stable_charges": [1, -1, -3], "further_charges_may_be_stable": true, "transition_levels": [{"charges": "+1/-1", "above_valence_band_eV": 0.26, "below_conduction_band_eV": 1.53}, {"charges": "-1/-3", "above_valence_band_eV": 1.04, "below_conduction_band_eV": 0.76}], "formation_energy_with_fermi_level_at_valence_band_top_eV": {"+1": 1.3, "-1": 1.82, "-3": 3.9}, "formation_energy_with_fermi_level_in_mid_gap_eV": 0.93, "growth_for_these_energies": {"favours_the_defect": "most", "chemical_potentials_from_elements_at_0_K_eV": {"La": -5.99}, "in_equilibrium_with": ["the phases into which the crystal would decompose, in its place", "solid La₃In₅S₁₂ from Alexandria", "solid La₃InS₆ from the Materials Project", "solid LaS₂ from the Materials Project"]}, "opposite_growth": {"chemical_potentials_from_elements_at_0_K_eV": {"La": -4.75}, "in_equilibrium_with": ["the phases into which the crystal would decompose, in its place", "solid La₃In₅S₁₂ from Alexandria", "solid La₃InS₆ from the Materials Project", "solid InS from the Materials Project"], "adds_to_formation_energy_eV": 1.24}}, "ground_state": {"method": "r²SCAN", "program": "our DFT code", "energy_above_hull_meV_per_atom": 20, "magnetic_order": "none"}, "notes_on_the_results": {"notes": ["Aligned by the mean electrostatic potential, HSE06's valence-band top lies 0.33 eV below r²SCAN's, and its conduction-band bottom 0.12 eV above r²SCAN's, whose gap is 1.34 eV with the supercell's settings. Unless it is said below, a deep level stays put while those edges move, so its depth changes by that edge's shift.", "The level (+1/−1) is where those two charges cross, but the charge 0 may be stable between them, since its hole might trap itself in so polar a crystal, and no distortion that would trap it was calculated. The charge of +1 may not be stable at all, since the state at a charge of 0 may lie lower. The level (−1/−3) takes more than one electron at once (negative U), and there the charge −2 lies 0.46 eV higher with its hole self-trapped (and its self-interaction taken out).", "At a charge of −3, its 9 nearest S (at first 2.98 to 3.17 Å away) move about 0.1 Å outwards. At a charge of −1, its 9 nearest S (at first 2.98 to 3.17 Å away) move by up to 0.2 Å outwards and 0.4 Å inwards, and two S have formed a bond of 2.06 Å. At a charge of +1, its 9 nearest S (at first 2.98 to 3.17 Å away) move by up to 0.2 Å outwards and 0.4 Å inwards, and 4 atoms have between them formed 2 S–S bonds of 2.08 Å.", "These energies put the crystal 20 meV per atom above its competing phases of other formulas, which is within the functional's error, so it is taken as level with them, which narrows the chemical potentials' range or fixes them.", "The following capture's numbers are only for information, and aren't settled, since one of its two states is never stable. At a charge of −2 the defect can capture an electron from the conduction-band bottom, which frees 1.21 eV. The atoms then move, by 2.5 amu^½ Å in mass-weighted distance, and give 0.36 eV to phonons, so the emission peaks at 0.85 eV. Of that relaxation, 0.16 eV is the correction for the cell's size, mostly for the ions' polarisation beyond it. The motion and its forces are only those within the cell. By the forces that set off that motion, the phonons' mean energy is 25 meV, and so the Huang–Rhys factor is 14. That makes the band 0.23 eV wide at half its height in the cold, and 0.34 eV at 300 K. The two states' parabolas cross 0.49 eV up, which is the classical barrier to capture without light. Any error in HSE06's gap passes into these energies. This capture is at the level (−2/−3), 0.58 eV above the valence-band top and 1.21 eV below the conduction-band bottom. That isn't among the levels above, since the state at a charge of −2 misses being stable by 0.46 eV where it comes nearest. In that state the hole traps itself. 40% of its orbital is on one S, with 18% in all on two more S nearby. The first S's 2 bonds to In, of 2.70 Å, lengthen by 0.10 Å, and its 2 bonds to La, of 2.88 Å, lengthen by 0.04 Å.", "These further numbers aren't settled. With a calculated band mass of 1.3 free-electron masses, a hydrogen-like model would bind the hole at a charge of 0 by roughly 0.03 eV.", "With the Fermi level at the valence-band top, the formation energy is 3.32 eV at a charge of −2. By these runs that charge is never stable.", "With the Fermi level less than 0.49 eV below the conduction-band bottom its energy is below zero, so it would form until it had pushed the Fermi level back."], "on_the_method": {"known_error": "This sort of defect wasn't checked systematically, but donors' levels deeper than 0.1 eV were 0.4 eV from measured ones on average, and anion vacancies' 0.6 eV; formation energies were 0.5 eV off for Schottky and Frenkel pairs, nearly all in halides, and a like calculation of neutral oxygen vacancies was 0.8 eV off."}}, "run_times": {"this_property": ["Our DFT code, r²SCAN single point (20 atoms, 24 k-points): 8 s on 4 vCPUs (AMD EPYC 9R45).", "Our DFT code, HSE06 single point with band energies (20 atoms, 32 k-points, bands at 2 k-points): 3.7 min on 32 vCPUs (Intel Xeon).", "Our DFT code, r²SCAN single point with band energies (20 atoms, 48 k-points, bands at 4 k-points): 32 s on 4 vCPUs (Intel Xeon Platinum 8488C).", "Our DFT code, r²SCAN DFPT Γ-point phonons, permittivity and Born charges with their ground state (20 atoms, 36 k-points, further k-points of its own for the field's response): 98 s on 16 vCPUs (AMD EPYC).", "pydefect, finite-size charge corrections, 54 runs: 2 to 9 s each on 4 vCPUs, summing to 2.8 min.", "Its runs, timed or not, include those on the perfect crystal, and any on an element, but not those behind its hull of competing phases."]}}